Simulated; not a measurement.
{"formula": "NbNiB2", "space_group": "Pnma", "property": "relaxed structure and formation energy", "method": {"name": "r²SCAN", "program": "dft", "known_error": "On alloys and other crystals with few anions or none in our tests, it missed measured formation enthalpies by 0.05 eV per atom and volumes by 1.5% on average. Its competing phases and elements may have used any of our builds. Put on one zero, their energies agreed within 0.13 meV per atom in nine of ten, but about one magnetic run in fifty ended in another state."}, "notes": ["A learned potential took the relaxation's first steps, and DFT finished it. No distortion of lower symmetry was looked for, except any that an order of spins or orbitals brings, so the crystal may be unstable against one.", "The hull is built from a list of measured and predicted phases of these elements, in the same method. Most of those were relaxed by a learned potential and then loosely by DFT, which in a few left the potential's cell as it was.", "In our tests the cohesive energies of 22 transition metals missed by 0.4 eV per atom on average, and a compound carries its elements' errors in proportion.", "The states at the Fermi level are averaged over about 0.1 eV.", "A label such as B1 counts that element's sites, in the structure's order.", "A crystal with this formula and space group has been made, but this one began from another, predicted structure, and needn't have the same arrangement of atoms.", "The formation energy is relative to bcc Nb, ferromagnetic fcc Ni and α-rhombohedral B."], "structure": {"cell": {"a": 5.398, "b": 3.238, "c": 8.796}, "sites": [["Nb", "4c", 0.1309, 0.25, 0.144], ["Ni", "4c", 0.1427, 0.25, 0.4427], ["B", "4c", 0.0301, 0.25, 0.6693], ["B", "4c", 0.2012, 0.25, 0.8363]], "relaxed_in": "r²SCAN", "before_relaxation": {"source": "a calculated one from the Alexandria database", "space_group": "Pnma", "cell": {"a": 5.431, "b": 3.262, "c": 8.855}, "sites": [["Nb", "4c", 0.1306, 0.25, 0.1437], ["Ni", "4c", 0.1435, 0.25, 0.4425], ["B", "4c", 0.0296, 0.25, 0.6696], ["B", "4c", 0.2019, 0.25, 0.8356]]}}, "values": {"formation_energy_eV_per_atom": -0.66, "energy_above_hull_meV_per_atom": 11, "cohesive_energy_eV_per_atom": 6.53, "band_gap_eV": 0.0, "states_at_fermi_level_per_eV_per_atom": 0.43, "unenhanced_sommerfeld_coefficient_mJ_per_K2_per_mol_of_atoms": 1.01, "density_g_per_cm3": 7.48, "volume_Å3_per_atom": 9.61, "magnetic_order": "none", "dimensions_of_bonding": 3, "is_polar": false, "nearest_neighbours_Å": {"B–B": 1.74, "Ni–B": 2.05, "Nb–B": 2.42}, "neighbours": {"Nb": "9 B at 2.42 to 2.73 Å, 5 Ni at 2.63 to 2.87 Å and 6 Nb (2 at 3.24, 2 at 3.28 and 2 at 3.32 Å)", "Ni": "5 B (2 at 2.05, 1 at 2.08 and 2 at 2.11 Å), 2 Ni at 2.45 Å and 5 Nb at 2.63 to 2.87 Å", "B1": "2 B at 1.74 and 1.78 Å (124° apart), 3 Ni (1 at 2.08 and 2 at 2.11 Å) and 4 Nb (2 at 2.45 and 2 at 2.46 Å)", "B2": "2 B at 1.74 and 1.78 Å (121° apart), 2 Ni at 2.05 Å and 5 Nb (2 at 2.42, 2 at 2.51 and 1 at 2.73 Å)"}, "lowest_mixture_of_other_formulas": [{"formula": "Nb3Ni4B7", "space_group": "Cmcm", "share_of_atoms": 0.7, "formation_energy_eV_per_atom": -0.602, "structure_is_by_analogy": true}, {"formula": "Nb3B4", "space_group": "Immm", "share_of_atoms": 0.175, "formation_energy_eV_per_atom": -0.837, "structure_is_from": "the Materials Project"}, {"formula": "NbNi2B2", "space_group": "I4/mmm", "share_of_atoms": 0.125, "formation_energy_eV_per_atom": -0.551, "structure_is_from": "Alexandria"}], "energy_above_that_mixture_meV_per_atom": -23}, "notes_on_the_results": {"notes": ["The crystal lies 11 meV per atom above another structure of this formula, one from the Materials Project in space group Pnma too but with its atoms arranged differently. That structure has a formation energy of −0.671 eV per atom and 9.6 Å³ per atom, and is listed with 16 atoms in its primitive cell. On its own mesh of k-points, that structure's gap is zero in r²SCAN.", "No lower state came from starting with parallel or opposed spins."]}, "run_times": {"relaxation_and_ground_state": ["The learned potential PET-OMat, first guess at the structure, which DFT may not use (16 atoms): 9 s on 4 vCPUs (AMD EPYC).", "r²SCAN single point, 3 runs (16 atoms): from 16 s (210 k-points, light settings) to 18 s (240 k-points, light settings) on 4 vCPUs (Intel Xeon), summing to 51 s.", "r²SCAN single point, 9 runs: from 6 s (16 atoms, 616 k-points) to 28 s (32 atoms, 120 k-points, spin-polarised, light settings) on 16 vCPUs, summing to 1.8 min.", "r²SCAN relaxation (16 atoms, 240 k-points, 5 steps): 14 s on 16 vCPUs (Intel Xeon).", "r²SCAN single point with band energies (16 atoms, 288 k-points, bands at 260 k-points): 8 s on 16 vCPUs (AMD EPYC).", "Together these used 39 vCPU-minutes."]}}